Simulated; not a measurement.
{"formula": "Y4ZnSe2S", "space_group": "P2/m", "property": "optical response and colour of a metal", "method": {"name": "r²SCAN", "program": "dft", "known_error": "In our tests on 21 metals, its reflectance near 633 nm missed the measured one by 4 percentage points in the median, but by 19 to 28 in copper, TiN and AuAl₂, and in an earlier test by 38 in VN."}, "notes": ["The spectrum is that of independent particles, without local fields or spin–orbit coupling. The free electrons' damping isn't calculated, but taken as 0.1 eV. The transitions between bands are smeared by 0.1 eV, and their lifetimes, which would smooth peaks and dips, are left out.", "A reflectance is a flat surface's at normal incidence, and the colour is that of its mirror reflection in daylight. They and ε are means over polarisations. The film is free-standing and has that mean ε, and the sunlight is AM1.5G. The sphere is far smaller than the wavelength, and a value for a range is a mean over photon energy.", "The lowest plasmon is taken as the first energy at which ε₁ rises through zero with an ε₂ under 2, or under 5 if that zero is sharp. The strongest peak of energy loss can lie far higher. Over 8 eV ε₁ often grazes zero, so the plasmon can be many eV wide, and another zero could have counted. Its energy hasn't been tested against measurement."], "structure": {"cell": {"a": 7.068, "b": 3.96, "c": 7.119, "beta": 108.46}, "sites": [["Y", "2m", 0.2525, 0, 0.7654], ["Y", "2n", 0.2459, 0.5, 0.2404], ["Zn", "1a", 0, 0, 0], ["Se", "1f", 0, 0.5, 0.5], ["Se", "1g", 0.5, 0, 0.5], ["S", "1e", 0.5, 0.5, 0]], "relaxed_in": "r²SCAN", "starting_structure": "a calculated one from the Alexandria database"}, "values": {"unscreened_plasma_energy_of_free_electrons_eV": 2.72, "least_unscreened_plasma_energy_over_polarisations_eV": 2.45, "polarisation_of_plasmon_and_onset": "in the direction in which the crystal conducts best", "lowest_plasmon_eV": 14.89, "interband_onset_eV": null, "reflectance_percent": {"450 nm": 30, "550 nm": 38, "633 nm": 44, "650 nm": 45}, "permittivity_at_633_nm": {"ε1": -1.2, "ε2": 8.7}, "interband_ε2": {"0.5 eV": 43, "0.75 eV": 25, "1 eV": 23, "1.25 eV": 18, "1.5 eV": 15, "2 eV": 8.3, "3 eV": 5.5, "5 eV": 4.8}, "plasmonic_quality_−ε1/ε2_at_633_nm": 0.14, "colour_CIELAB": {"L*": 68, "a*": 1, "b*": 10, "C*": 10}, "sunlight_absorbed_by_an_opaque_piece_percent": 53, "daylight_through_a_10_nm_film_percent": 48, "width_of_hyperbolic_range_eV": 0.0, "absorption_of_a_small_sphere_in_water_um2_per_um3": {"400 to 700 nm": 28, "700 to 1350 nm": 9.1}, "mean_interband_ε2_from_800_to_2500_nm": 23}, "ground_state": {"method": "r²SCAN", "program": "dft", "energy_above_hull_meV_per_atom": 24, "magnetic_order": "none"}, "notes_on_the_results": {"notes": ["The free electrons' plasma energy is 2.72 eV (3.0 at 42° from c, 2.7 at 24° from a and 2.4 along b). The plasmon is given for light polarised in the direction in which the crystal conducts best. That polarisation's ε₁ first rises through zero at 1.08 eV, but with an ε₂ of 14 that is too damped to count as a plasmon. The lowest zero that is sharp, or has little loss, is the plasmon at 14.89 eV.", "Up to 8 eV, the mean ε₂ of the transitions between bands has a local peak of 7.0 at 6.6 eV. For light polarised in the direction in which the crystal conducts best, the ε₂ of the transitions between bands is already over 1 at 0.3 eV, the lowest energy that is looked at, so no onset is given. A clear window, in which it stays under 1 just above the plasmon, is looked for only where the plasmon lies under 5 eV.", "At 633 nm, depending on the polarisation, the reflectance runs from 41 to 46%, a contrast of 5 points.", "Between 0.5 and 5 eV, a small sphere of it in water absorbs with its most prominent peak at 3.13 eV, where its cross-section for each volume is 34 μm² per μm³ and ε is 1.2 + 5.5i for the polarisation that absorbs most. The sphere's plasmon needs ε₁ near −3.5 and a small ε₂.", "From 0.67 eV to 1.47 eV, ε₁ is negative for one polarisation and positive for another, and that is the widest of several such stretches. But to count as hyperbolic it has to be larger in size than ε₂ in both, and no such range is 0.05 eV wide. Within that stretch it comes nearest at 0.96 eV, where ε is −4.2 + 15i at 54° from a and 4.4 + 28i along b."]}, "run_times": {"this_property": ["r²SCAN single point with independent-particle optics (8 atoms, 324 k-points, 122 bands, k·p interpolation between the k-points): 2.3 min on 4 vCPUs (AMD EPYC)."]}}